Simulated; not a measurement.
{"formula": "MgSiS3", "space_group": "P2_1/m", "property": "lattice thermal conductivity", "of": {"temperature_K": 600}, "method": {"name": "the phonons' Boltzmann equation with three-phonon, four-phonon and isotope scattering, and wave-like tunnelling between branches, on forces from r²SCAN+rVV10", "program": "The DFT code, phono3py 4.13 and FourPhonon 1.3, with our own scripts for the force constants", "known_error": "In our test of r²SCAN+rVV10 near 300 K on 14 crystals of layers or chains, and none of molecules, it was typically a factor of 1.4 from the measured value, and mostly too high."}, "notes": ["The crystal is taken as perfectly ordered, and any mixing of its elements on one kind of site, as in a solid solution, would usually lower the conductivity, and greatly if their masses differ widely.", "The conductivity is a mean over directions, for the perfect lattice as it is at 0 K, whether or not that survives to this temperature.", "The force constants were fitted to the forces in 142 randomly displaced supercells, with Born charges found by perturbation theory with r²SCAN.", "The strongest bonds set the cubic forces' share, which says little of a loosely held atom.", "The carriers' medians are weighted by the heat that each mode carries, and that of the free path needn't be the product of the other two. These medians follow whichever modes still carry the heat, so more scattering can raise them.", "Branches are counted from the lowest at each wavevector.", "The phonons' mesh has 935 wavevectors, and a listed mode's share of the heat is that of all its equivalent wavevectors together. The modes nearest Γ also stand for the longer waves that the mesh misses, so their shares, and those of the lowest frequencies, depend on the mesh. The four-phonon rates are sampled at random, so the lifetime and share of a mode that is scattered mostly that way can be far off.", "Tunnelling between branches is in the conductivity, and is left out of the shares of the heat and of the medians.", "An element's sites are numbered in the order in which the structure lists them.", "Wavevectors q are in the reciprocal axes of the conventional cell.", "The remaining notes are on the crystal's structure and ground state.", "The gap in r²SCAN+rVV10 is typically 20 to 30% too narrow, by our tests."], "caution": "Some of these results are doubtful; see the notes after them.", "values": {"conductivity_W_per_m_K": 2.9, "conductivity_by_axis_W_per_m_K": {"a": null, "b": 5.8, "c": null}, "principal_conductivities_W_per_m_K": [null, null, 5.8], "isotopically_pure_conductivity_W_per_m_K": 2.9, "conductivity_in_100_nm_grains_W_per_m_K": 2.4, "frequency_below_which_heat_is_carried_in_100_nm_grains_cm-1": {"50%": 79, "90%": 378}, "percent_of_heat_by_the_lowest_three_branches_in_100_nm_grains": 47, "lattice_thermal_diffusivity_mm2_per_s": 1.6, "isochoric_heat_capacity_MJ_per_m3_K": 1.84, "heat_carriers": {"median_free_path_nm": 15, "median_speed_km_per_s": 3.1, "median_lifetime_ps": 3.9, "percent_of_heat_capacity_that_carries_half_the_heat": 1.4}, "frequency_below_which_heat_is_carried_cm-1": {"50%": 64, "90%": 252}, "percent_of_heat_by_frequency_cm-1": {"0 to 50": 38, "50 to 100": 33, "100 to 150": 10, "150 to 200": 5, "200 to 250": 3, "250 to 300": 1, "300 to 350": 1, "350 to 400": 2, "400 to 450": 2, "over 450": 4}, "percent_of_heat_by_branch": {"1": 17, "2": 16, "3": 20, "4": 15, "5": 10, "6": 1, "7 to 30": 21}, "modes_that_carry_the_most_heat": [{"branch": 3, "at": "q = (0, 1/17, 1/5)", "equivalent_wavevectors": 4, "frequency_cm-1": 43, "speed_km_per_s": 6.7, "lifetime_ps": 13, "percent_of_heat": 3.4}, {"branch": 3, "at": "q = (0, 1/17, 0)", "equivalent_wavevectors": 2, "frequency_cm-1": 41, "speed_km_per_s": 7.1, "lifetime_ps": 17, "percent_of_heat": 2.5}, {"branch": 3, "at": "q = (1/11, 1/17, 0)", "equivalent_wavevectors": 4, "frequency_cm-1": 47, "speed_km_per_s": 6.2, "lifetime_ps": 9.2, "percent_of_heat": 1.8}, {"branch": 3, "at": "q = (1/11, 1/17, −1/5)", "equivalent_wavevectors": 4, "frequency_cm-1": 48, "speed_km_per_s": 5.9, "lifetime_ps": 8.5, "percent_of_heat": 1.5}, {"branch": 3, "at": "q = (1/11, 0, 0)", "equivalent_wavevectors": 2, "frequency_cm-1": 30, "speed_km_per_s": 5.8, "lifetime_ps": 15, "percent_of_heat": 1.3}, {"branch": 2, "at": "q = (1/11, 1/17, 0)", "equivalent_wavevectors": 4, "frequency_cm-1": 32, "speed_km_per_s": 4.3, "lifetime_ps": 11, "percent_of_heat": 1.0}, {"branch": 3, "at": "q = (1/11, 1/17, 1/5)", "equivalent_wavevectors": 4, "frequency_cm-1": 49, "speed_km_per_s": 5.5, "lifetime_ps": 7.1, "percent_of_heat": 1.0}, {"branch": 4, "at": "q = (1/11, 1/17, −2/5)", "equivalent_wavevectors": 4, "frequency_cm-1": 52, "speed_km_per_s": 5.2, "lifetime_ps": 8.4, "percent_of_heat": 0.9}], "heat_capacity_weighted_anharmonic_linewidth_percent_of_frequency": 5.1, "cubic_forces_at_classical_thermal_displacements_percent_of_harmonic": 24, "four_phonon_percent_of_heat_carrying_phonons_scattering": 17, "tunnelling_percent_of_conductivity": 11}, "structure": {"cell": {"a": 5.985, "b": 3.513, "c": 10.283, "beta": 96.76}, "sites": [["Mg", "2e", 0.0999, 0.25, 0.1653], ["Si", "2e", 0.3228, 0.25, 0.7377], ["S", "2e", 0.1961, 0.25, 0.9208], ["S", "2e", 0.6623, 0.25, 0.7193], ["S", "2e", 0.8382, 0.25, 0.3661]], "relaxed_in": "r²SCAN+rVV10", "starting_structure": "a calculated one from the Alexandria database"}, "ground_state": {"method": "r²SCAN+rVV10", "program": "dft", "energy_above_hull_meV_per_atom": 106, "magnetic_order": "none"}, "notes_on_the_results": {"notes": ["The direction of the lowest principal value lies 4° from the normal to a and b.", "The lowest value by direction isn't settled, since much of it is tunnelling between modes, which this method overestimates across weakly bound layers or chains. So only the highest counts as a value.", "The conductivity would be 21% higher without four-phonon scattering, and 3% lower in the relaxation-time approximation.", "Our own correction for the longest sound waves, which phono3py's mesh samples poorly, gives 8% of the conductivity.", "The grains' walls are taken to scatter every phonon. The conductivity in grains includes 0.31 W/(m K) of tunnelling, which was calculated again with the walls' scattering added to the modes' widths.", "Tunnelling isn't calculated again for the mean values without four-phonon scattering and with one isotope of each element, but is held at 0.31 W/(m K).", "By the fitted force constants, the lowest optical mode at Γ is 37 cm⁻¹, moving the atoms mostly along b, with 67% of its kinetic energy on S (29% on S1 and 22% on S2), 19% on Mg and 14% on Si; and the lowest mode of the waves that double the cell, at q = (0, 0, 1/2), is 21 cm⁻¹, moving the atoms mostly along b, with 65% of its kinetic energy on S (22% on S2 and 22% on S1), 18% on Si and 17% on Mg. Under 40 cm⁻¹ the fit can be off by tens of cm⁻¹, and can hide a weak instability. A mode can be low because its atoms are heavy, so these shares needn't show which atom is held most loosely.", "At 600 K its phonons are strongly damped. Heat then also shifts their frequencies, which is left out, and can change the value by a third or more.", "A separate calculation of its harmonic spectrum, by frozen waves, found no imaginary mode at its own wavevectors."]}, "run_times": {"this_property": ["Drawing of randomly displaced supercells: 2 s on 4 vCPUs (AMD EPYC).", "r²SCAN+rVV10 single point, 146 runs: from 3 s (30 atoms, 12 k-points) to 23 s (50 atoms, 24 k-points) on 16 vCPUs, summing to 21 min.", "r²SCAN DFPT permittivity and Born charges with their ground state (10 atoms, 80 k-points, further k-points of its own for the field's response): 17 s on 16 vCPUs (AMD EPYC).", "phono3py and FourPhonon, phonon Boltzmann transport with three-phonon scattering and randomly sampled four-phonon processes, after a fit of force constants to given forces (10 atoms, 935 three-phonon q-points): 6.2 min on 16 vCPUs (AMD EPYC).", "Together these used 7.4 vCPU-hours."]}}